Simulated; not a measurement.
{"formula": "BaLa2O4", "space_group": "Pnma", "property": "point defect", "of": {"defect": "La vacancy", "site": ["La", "4c", 0.0844, 0.25, 0.3886]}, "method": {"name": "r²SCAN supercell at one k-point, searched from several starting structures in PBEsol, corrected for its size, and set against HSE06's band edges", "program": "VASP 6.6.1, with our DFT code for the band edges and the permittivity, and pydefect 0.10.1 for the correction", "known_error": "This sort of defect wasn't checked systematically, but donors' levels deeper than 0.1 eV were 0.4 eV from measured ones on average, and anion vacancies' 0.6 eV; formation energies were 0.5 eV off for Schottky and Frenkel pairs, nearly all in halides, and a like calculation of neutral oxygen vacancies was 0.8 eV off."}, "notes": ["Only the nearest neighbours are listed, so longer bonds may be left out.", "The remaining notes are on the crystal's structure and ground state.", "The gap in r²SCAN is typically 20 to 30% too narrow, by our tests."], "caution": "Some of these results are doubtful; see the notes after them.", "values": {"stable_charges": null, "transition_levels": null, "formation_energy_with_fermi_level_at_valence_band_top_eV": null, "formation_energy_with_fermi_level_in_mid_gap_eV": null}, "structure": {"cell": {"a": 10.715, "b": 3.703, "c": 12.652}, "sites": [["Ba", "4c", 0.2508, 0.25, 0.1456], ["La", "4c", 0.0733, 0.25, 0.8851], ["La", "4c", 0.0844, 0.25, 0.3886], ["O", "4c", 0.0684, 0.25, 0.5778], ["O", "4c", 0.2852, 0.25, 0.8219], ["O", "4c", 0.3726, 0.25, 0.5164], ["O", "4c", 0.4915, 0.25, 0.2837]], "relaxed_in": "r²SCAN", "starting_structure": "a calculated one from the Materials Project"}, "ground_state": {"method": "r²SCAN", "program": "our DFT code", "energy_above_hull_meV_per_atom": 0, "magnetic_order": "none"}, "notes_on_the_results": {"notes": ["Charges from +3 to −3 were calculated, in a supercell of 84 atoms whose images lie 10.7 Å apart. There, at one mean-value k-point, away from Γ, VASP relaxed 44 defect structures with PBEsol, and then, with r²SCAN, the best at each charge that the defect held. A relaxation stops, often at its first step in the second functional, once it is predicted to gain under 4 meV more in the first or 8 meV in the second, and that gain is counted. One that runs out of steps may have up to 50 meV left. The size correction (after Kumagai and Oba) uses a static permittivity of 24 to 32 by axis. Of two sites it is on the one that is lowest at a charge of −3, by 0.81 eV in PBEsol. Its other charges were started only there, and on another site its levels may differ.", "The band edges are HSE06's, by our DFT code, 4.5 eV apart. Aligned by the mean electrostatic potential, HSE06's valence-band top lies 0.72 eV below r²SCAN's, and its conduction-band bottom 0.25 eV above r²SCAN's, whose gap is 3.58 eV with the supercell's settings. Unless it is said below, a deep level stays put while those edges move, so its depth changes by that edge's shift.", "The defect's levels aren't settled, since at a charge of +1 and −1 a run didn't finish or didn't settle.", "The study goes on without counting those runs of the defect, so none of the numbers below is settled. As the Fermi level rises through the gap, the defect's charge goes from +2 to +1, then −1, then −2, then −3. (+2/+1) lies 0.06 eV above the valence-band top and 4.48 eV below the conduction-band bottom. (+1/−1) lies 0.94 eV above the valence-band top and 3.60 eV below the conduction-band bottom. It takes more than one electron at once (negative U), and there the charge 0 lies 0.83 eV higher. (−1/−2) isn't settled: it comes out 1.07 eV above the valence-band top and 3.48 eV below the conduction-band bottom, but would move towards the trapped hole's level by as much as that one is too deep. The crossing (−1/−3) doesn't depend on that, and lies 1.24 eV above the valence-band top. (−2/−3) lies 1.42 eV above the valence-band top and 3.13 eV below the conduction-band bottom: its hole traps itself on a single O (one with 2 Ba and 2 La neighbours). That comes from the closed shell's own orbital, counted from the band edge, which avoids the self-interaction that spreads such a carrier. This level moves with that edge, so HSE06's shift is no part of its depth.", "At a charge of −3, its 6 nearest O (at first 2.40 to 2.51 Å away) move by 0.2 to 0.4 Å outwards. At a charge of −1, one O atom nearby moves 1.8 Å, and then has 1 O at 1.50 Å. At a charge of +1, one O atom nearby moves 2.2 Å, into the empty site, and then has 2 O at 1.48 Å. At a charge of +2, with one unpaired electron and 45% of the atoms' spin on two O, one O atom nearby moves 3.1 Å, into the empty site, and then has 2 O at 1.42 to 1.47 Å. At a charge of −2 the defect has the trapped hole. 80% of its orbital is on one O. The O's 2 bonds to La, of 2.40 Å, lengthen by 0.17 Å, and its 2 bonds to Ba, of 2.71 Å, lengthen by 0.06 Å. The O moves 0.19 Å relative to those neighbours. Farther out, two O at 3.10 Å move most, by 0.30 Å.", "Formation energy, not settled: 0.94 eV with the Fermi level in mid-gap (3.32 eV at the valence-band top and −5.88 eV at the conduction-band bottom), under the conditions of growth that favour the defect most, with a chemical potential, counted from the element at 0 K, of −7.60 eV for La, in equilibrium with O₂ gas at 1000 K and 1 bar and solid BaO from the Materials Project. Under the conditions that favour it least, it costs 6.81 eV more. Where the energy is below zero, the defect would form until it had moved the Fermi level.", "At a charge of −2 the defect can capture an electron from the conduction-band bottom, which frees 3.13 eV. Its luminescence isn't settled, since its levels aren't, so these numbers are only for information. The atoms then move, by 3.9 amu^½ Å in mass-weighted distance, and give 1.03 eV to phonons, so the emission peaks at 2.10 eV. Of that relaxation, 0.30 eV is the correction for the cell's size, mostly for the ions' polarisation beyond it. The motion and its forces are only those within the cell. By the forces that set off that motion, the phonons' mean energy is 38 meV, and so the Huang–Rhys factor is 27. That makes the band 0.47 eV wide at half its height in the cold, and 0.59 eV at 300 K. The two states' parabolas cross 1.1 eV up, which is the classical barrier to capture without light. Any error in HSE06's gap passes into these energies.", "At a charge of +3, +1, 0 and −1 at least one starting structure didn't settle, or rearranged the whole cell, and is left out. At a charge of −1 or above, the vacancy's holes can bond the anions around it in many ways. So further starting structures brought those anions together, or moved one towards the empty site. The most promising new structures, if any, were also relaxed in r²SCAN, and count where it finds them clearly lower. A still lower one isn't ruled out. Much of the conduction-band bottom lies on La, whose 4f levels r²SCAN misplaces, so the defect's levels are less sure than usual. That near the valence-band top, and at so high a charge, (+2/+1) may not lie in the gap at all, given the error of the correction for the cell's size."]}, "run_times": {"this_property": ["Our DFT code, r²SCAN single point (28 atoms, 20 k-points): 31 s on 4 vCPUs (AMD EPYC).", "Our DFT code, HSE06 single point with band energies (28 atoms, 12 k-points, bands at 2 k-points): 4.3 min on 16 vCPUs (AMD EPYC).", "Our DFT code, r²SCAN single point with band energies (28 atoms, 48 k-points, bands at 4 k-points): 13 s on 16 vCPUs (AMD EPYC).", "Our DFT code, r²SCAN DFPT Γ-point phonons, permittivity and Born charges with their ground state (28 atoms, 20 k-points, further k-points of its own for the field's response): 88 s on 16 vCPUs (AMD EPYC).", "pydefect, finite-size charge corrections, 44 runs: 2 to 11 s each on 4 vCPUs, summing to 2.0 min.", "Its runs, timed or not, include those on the perfect crystal, and any on an element, but not those behind its hull of competing phases."]}}